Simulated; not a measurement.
{"formula": "La6ScIn", "space_group": "P4/mmm", "property": "magnetic ground state among collinear orders", "method": {"name": "r²SCAN", "program": "dft", "known_error": "On metals with no moment on V to Ni or in an f shell in our tests, it told rightly whether a magnet has a net moment or is an antiferromagnet in 4 of 7, gave moments to 7 of 18 that have no magnetic order, and made weak magnets' moments several times too large. Its competing phases and elements may have used any of our builds. Put on one zero, their energies agreed within 0.13 meV per atom in nine of ten, but about one magnetic run in fifty ended in another state."}, "notes": ["The moments are spins alone, and a site's is that within a sphere whose radius is about 0.4 of its atom's shortest bond.", "A label such as La2 counts that element's sites, in the structure's order."], "caution": "Some of these results are doubtful; see the notes after them.", "values": {"magnetic_order": "antiferromagnetic", "kind_of_order_is_decided_in_this_method": true, "net_moment_μB_per_formula_unit": 0.0, "site_moments_μB": {"La2": [0.29, -0.29]}, "list_of_orders": [{"order": "the ground state's order (spins opposed in all of the La2–La2 pairs at 5.10 Å and all at 10.29 Å)", "energy_meV_per_magnetic_atom": -54}, {"order": "spins opposed in none of the La2–La2 pairs at 5.10 Å and all at 10.29 Å", "energy_meV_per_magnetic_atom": -34}, {"order": "no moments", "energy_meV_per_magnetic_atom": 0}]}, "structure": {"cell": {"a": 5.123, "c": 10.301}, "sites": [["La", "1a", 0, 0, 0], ["La", "1b", 0, 0, 0.5], ["La", "4i", 0, 0.5, 0.2525], ["Sc", "1c", 0.5, 0.5, 0], ["In", "1d", 0.5, 0.5, 0.5]], "relaxed_in": "r²SCAN", "starting_structure": "a calculated one from the Alexandria database"}, "ground_state": {"method": "r²SCAN", "program": "dft", "energy_above_hull_meV_per_atom": 40}, "notes_on_the_results": {"notes": ["By their coarse meshes of k-points, the list's energies can be several meV off.", "Spins are opposed in all of the La2–La2 pairs at 5.12 Å and in none at 7.25 Å. The spins form alternating (111) layers, 3.4 Å apart. Only some starts reach its moments, and DFT often gives such a metal moments that the real one lacks, so this one's may not be real.", "This is the lowest state found from ten collinear starts. The list's distances and energies, per magnetic atom, are from rougher runs with fewer k-points, on the structure relaxed from parallel spins. With the two compared states relaxed and with the full k-points, this state lies 52 meV per magnetic atom below the state without moments. The atoms that count as magnetic here are 1/6 of the La."]}}